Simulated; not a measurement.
{"material": "amorphous SiO₂/largely crystalline HfO₂ with an oxide layer of 75% Ge and 25% Sr", "family": "dipole layers between amorphous silica and largely crystalline hafnia", "design": {"dopant": "Ge", "codopant": "Sr", "share": 25}, "added_cations_1e14_per_cm2": {"Ge": 5.44, "Sr": 1.81}, "method": "Learned potentials made this structure. NEP89 quenched the two films, and PET-MAD relaxed them, and then, with every mass set to 25 u, melted the middle of the stack at 5000 K, held it at 3200 K for 4.5 ps, cooled it to 1400 K in 9 ps and then to 100 K, and relaxed it. r²SCAN at 500 eV (PAW, Γ point, dipole correction) then relaxed it for up to 12 steps, towards 0.12 eV/Å. Atoms tagged 0 stayed where the potentials put them, and those tagged 2 moved as one body. The undoped stacks' and crystalline oxides' values were calculated beforehand in the DFT code, with the same PAW files. A threshold shift is the vacuum step of a blank, which is the same stack with a layer of HfO₂, less this stack's.", "check_against_measurements": "This method missed its check: for six elements, differences between mean shifts were 0.32 V off, where 0.25 was allowed and predicting no change gives 0.44. That supports a large change's direction, and not its size. The other quantities are unchecked. No measured shift was compared for Ge. Measured with Sr alone, in other stacks: the most negative of five caps of unknown dose (Kirsch et al., Applied Physics Letters, 2008), whose shifts were 0.25 to 0.6 V in size (Sivasubramani et al., VLSI Symposium 2007).", "limits": "There is no silicon channel, gate metal or fixed charge, and the layer was put at the interface by hand. The potentials have no explicit long-range electrostatics. PET-MAD's energies favour large dipoles more than r²SCAN's do, so it probably exaggerates differences between layers. The slab's free faces can set its gap. The melt's height is fixed by an assumed volume for each oxide, which the added thickness mostly repeats.", "note": "This is one small glass. Its step scatters from glass to glass by 0.6 to 1.2 V, depending on the layer, so only the mean of many is a prediction. A state's shares are as the DFT code divides it among the atoms, and another division would give other shares.", "zero_of_the_shifts": "The blank only adds HfO₂ to HfO₂, which should shift nothing, yet its vacuum step lies 0.26 ± 0.05 V from that of the stack with no layer, for an unknown cause. So the zero of these shifts is unsure by about that much, and those from the blank were mostly more negative than the measured ones.", "threshold_shift_of_all_cells_V": {"mean": -0.5, "standard_error": 0.07, "cells": 128, "mean_from_the_stack_with_no_layer": -0.235}, "r2SCAN": {"vacuum_step_hafnia_less_silica_eV": -1.644, "slab_gap_eV": 3.481, "highest_filled_state_shares": {"O": 0.95, "Si": 0.04, "Hf": 0.0, "Ge": 0.0, "Sr": 0.01}, "lowest_empty_state_shares": {"O": 0.61, "Si": 0.02, "Hf": 0.19, "Ge": 0.16, "Sr": 0.02}, "threshold_shift_V": 0.021, "largest_force_left_eV_per_angstrom": 0.071, "dopants": {"Ge": {"effective_coordination_number": 4.05, "oxygen_bond_angstrom": 1.771, "share_of_its_oxygens_on_Si": 0.35, "share_of_its_oxygens_on_Hf": 0.52}, "Sr": {"effective_coordination_number": 4.63, "oxygen_bond_angstrom": 2.469, "share_of_its_oxygens_on_Si": 0.6, "share_of_its_oxygens_on_Hf": 0.2}}, "Si_O_Si_bridges": 42, "oxygens_on_one_Si": 12, "O_O_bonds": 0}, "structure_from_the_learned_potentials": {"cell_angstrom": [10.5, 10.5, 29.0], "elements": "O Si O Si O O O Si Si Si Si O O O O O O O Si O O O O O O O O Si Si O O O Si Si Si Si O O O O O Si O Si Si O O Si O O O Si Si Si O O Si O O O O O O O O O O Si Si O O Si O O O O Hf O Hf O Hf O O O O O O O Hf O O O O Hf O Hf Hf Hf Hf Hf O O O O O O O O Hf Hf O O O O O O O O Hf Hf O O Hf O Hf O O Hf O Hf O Hf O O Hf O Hf O Hf Hf O Hf O O Ge Ge O Ge O O O O O O O Sr Ge O O O Ge Ge Sr O O O", "tags": "1110001101110111100011001101110100101100111100011110000000010000010000011221121111111212211212212211222212111121112221121222222221121121221211221111111111111111111111", "positions_angstrom": [[5.841, 7.627, 13.993], [1.903, 1.709, 12.044], [6.524, 2.498, 9.638], [8.991, 2.382, 6.289], [5.299, 9.043, 7.188], [9.316, 6.219, 5.203], [0.949, 10.228, 15.63], [9.501, 2.139, 10.914], [4.609, 7.704, 7.771], [1.958, 4.719, 12.552], [6.744, 6.864, 12.829], [0.252, 1.608, 11.789], [9.418, 9.768, 7.55], [1.746, 10.073, 10.145], [7.358, 5.245, 9.909], [3.358, 5.342, 12.023], [4.297, 5.089, 9.618], [3.86, 3.095, 8.076], [1.38, 1.75, 6.648], [6.755, 5.609, 5.195], [2.182, 3.12, 12.783], [4.592, 7.802, 9.337], [10.026, 8.776, 5.202], [5.055, 3.831, 5.936], [8.071, 7.713, 12.432], [8.712, 1.054, 9.975], [8.08, 2.36, 7.643], [4.705, 5.325, 11.167], [0.348, 4.626, 10.06], [10.359, 9.218, 12.205], [10.437, 7.407, 7.4], [2.442, 0.488, 12.978], [5.292, 5.45, 5.869], [2.692, 6.386, 6.22], [2.535, 0.755, 9.35], [8.342, 5.941, 8.828], [2.214, 8.01, 14.28], [9.87, 5.728, 9.434], [0.071, 2.704, 6.561], [8.96, 0.892, 5.584], [1.811, 4.299, 9.49], [1.146, 6.815, 14.589], [0.642, 4.928, 11.62], [0.877, 8.855, 10.927], [9.948, 10.167, 6.052], [8.339, 5.241, 7.388], [8.464, 3.611, 5.37], [7.556, 1.494, 8.888], [8.749, 9.482, 14.309], [1.954, 7.814, 11.364], [5.642, 6.633, 11.597], [4.161, 2.634, 6.554], [5.199, 0.071, 7.703], [8.218, 5.172, 5.769], [0.951, 0.298, 6.05], [2.693, 2.35, 5.882], [10.4, 7.28, 5.77], [2.547, 5.174, 7.313], [3.906, 0.121, 8.681], [10.277, 8.566, 9.797], [8.208, 7.57, 8.669], [5.4, 6.366, 7.236], [3.919, 6.022, 5.186], [6.625, 0.3, 8.41], [1.715, 1.569, 8.211], [2.766, 1.752, 10.639], [4.995, 1.237, 6.577], [9.597, 8.398, 8.4], [3.162, 4.442, 8.641], [3.12, 7.67, 7.114], [1.366, 6.71, 5.368], [9.358, 8.424, 13.214], [10.031, 0.092, 17.968], [1.741, 9.735, 23.81], [1.742, 6.238, 23.814], [10.467, 6.208, 20.267], [3.841, 4.592, 19.758], [1.739, 2.735, 23.811], [9.745, 0.656, 16.067], [0.286, 4.792, 18.119], [3.775, 0.957, 19.699], [0.003, 2.34, 16.558], [5.666, 2.737, 16.298], [5.387, 5.957, 20.07], [4.79, 4.608, 14.722], [4.146, 4.488, 21.801], [0.263, 7.824, 18.27], [9.396, 4.493, 21.8], [2.892, 7.986, 23.386], [5.406, 10.053, 20.168], [0.098, 9.726, 20.178], [9.399, 7.985, 21.801], [5.579, 8.072, 17.951], [2.888, 0.986, 23.383], [6.667, 0.988, 21.997], [9.429, 7.955, 19.767], [0.306, 9.736, 22.281], [5.557, 6.237, 22.285], [1.386, 2.886, 17.865], [6.414, 9.939, 18.445], [9.392, 0.992, 21.798], [1.421, 4.488, 21.996], [9.432, 9.74, 23.749], [9.43, 2.74, 23.751], [8.055, 9.448, 19.562], [9.434, 6.237, 23.756], [8.24, 1.429, 14.976], [5.633, 4.035, 11.664], [1.459, 9.665, 18.455], [9.381, 4.63, 19.571], [6.671, 4.489, 21.995], [7.607, 1.315, 18.68], [10.162, 2.673, 19.768], [7.313, 9.99, 16.521], [4.142, 0.987, 21.801], [6.993, 6.237, 23.814], [4.183, 9.738, 23.758], [2.158, 0.995, 18.024], [2.548, 9.862, 14.651], [8.138, 0.988, 23.382], [4.083, 9.59, 15.891], [4.183, 6.235, 23.754], [8.142, 7.986, 23.385], [1.426, 7.987, 21.995], [2.888, 4.485, 23.385], [6.99, 2.739, 23.812], [6.673, 7.986, 21.997], [5.553, 2.738, 22.284], [6.992, 9.736, 23.811], [6.225, 2.674, 18.268], [2.708, 9.835, 19.9], [5.554, 9.736, 22.286], [7.574, 4.169, 18.695], [4.938, 4.51, 17.936], [0.303, 2.738, 22.282], [4.27, 6.623, 16.03], [8.14, 4.488, 23.384], [1.417, 0.987, 21.994], [9.232, 0.771, 19.677], [0.305, 6.238, 22.285], [5.259, 2.814, 20.061], [6.451, 6.069, 18.338], [4.148, 7.993, 21.804], [4.18, 2.737, 23.753], [4.358, 3.924, 16.275], [1.275, 6.4, 17.851], [2.567, 5.785, 18.854], [7.233, 10.414, 14.802], [5.044, 0.938, 18.112], [8.281, 2.95, 11.76], [10.012, 3.245, 9.87], [1.064, 6.413, 16.139], [2.575, 8.141, 17.613], [2.715, 3.554, 16.568], [6.828, 5.938, 16.39], [6.59, 2.9, 13.922], [5.749, 6.139, 15.038], [6.994, 5.488, 13.651], [1.625, 5.431, 13.931], [2.696, 2.914, 19.569], [7.057, 3.729, 10.699], [4.148, 8.134, 16.854], [4.089, 8.768, 11.252], [5.99, 0.334, 13.734], [10.193, 7.288, 14.021], [8.195, 6.527, 19.145]]}, "structure_after_r2SCAN": {"cell_angstrom": [10.5, 10.5, 29.0], "elements": "O Si O Si O O O Si Si Si Si O O O O O O O Si O O O O O O O O Si Si O O O Si Si Si Si O O O O O Si O Si Si O O Si O O O Si Si Si O O Si O O O O O O O O O O Si Si O O Si O O O O Hf O Hf O Hf O O O O O O O Hf O O O O Hf O Hf Hf Hf Hf Hf O O O O O O O O Hf Hf O O O O O O O O Hf Hf O O Hf O Hf O O Hf O Hf O Hf O O Hf O Hf O Hf Hf O Hf O O Ge Ge O Ge O O O O O O O Sr Ge O O O Ge Ge Sr O O O", "tags": "1110001101110111100011001101110100101100111100011110000000010000010000011221121111111212211212212211222212111121112221121222222221121121221211221111111111111111111111", "positions_angstrom": [[5.648, 7.847, 13.868], [1.884, 1.882, 12.014], [6.484, 2.512, 9.63], [8.991, 2.382, 6.289], [5.299, 9.043, 7.188], [9.316, 6.219, 5.203], [0.756, 10.621, 15.622], [9.469, 2.22, 10.907], [4.609, 7.704, 7.771], [1.92, 4.903, 12.541], [6.639, 7.02, 12.814], [0.24, 1.743, 11.783], [9.418, 9.768, 7.55], [1.731, 10.14, 10.176], [7.342, 5.256, 9.893], [3.328, 5.495, 11.988], [4.3, 5.093, 9.604], [3.86, 3.095, 8.076], [1.38, 1.75, 6.648], [6.755, 5.609, 5.195], [2.164, 3.297, 12.761], [4.545, 7.803, 9.339], [10.026, 8.776, 5.202], [5.055, 3.831, 5.936], [7.954, 7.866, 12.395], [8.692, 1.109, 9.991], [8.08, 2.36, 7.643], [4.682, 5.402, 11.14], [0.344, 4.669, 10.044], [10.224, 9.391, 12.171], [10.437, 7.407, 7.4], [2.398, 0.678, 12.967], [5.292, 5.45, 5.869], [2.692, 6.386, 6.22], [2.545, 0.79, 9.361], [8.342, 5.941, 8.828], [2.017, 8.28, 14.341], [9.869, 5.764, 9.415], [0.071, 2.704, 6.561], [8.96, 0.892, 5.584], [1.811, 4.323, 9.497], [1.002, 7.028, 14.56], [0.612, 5.038, 11.593], [0.807, 8.967, 10.965], [9.948, 10.167, 6.052], [8.339, 5.241, 7.388], [8.464, 3.611, 5.37], [7.536, 1.512, 8.891], [8.556, 9.651, 14.264], [1.861, 7.943, 11.496], [5.625, 6.698, 11.543], [4.161, 2.634, 6.554], [5.199, 0.071, 7.703], [8.218, 5.172, 5.769], [0.951, 0.298, 6.05], [2.693, 2.35, 5.882], [10.4, 7.28, 5.77], [2.547, 5.174, 7.313], [3.906, 0.121, 8.681], [10.29, 8.59, 9.789], [8.208, 7.57, 8.669], [5.4, 6.366, 7.236], [3.919, 6.022, 5.186], [6.625, 0.3, 8.41], [1.715, 1.569, 8.211], [2.758, 1.839, 10.616], [4.995, 1.237, 6.577], [9.597, 8.398, 8.4], [3.162, 4.442, 8.641], [3.12, 7.67, 7.114], [1.366, 6.71, 5.368], [9.21, 8.609, 13.185], [9.779, 0.437, 17.994], [1.383, 10.118, 23.825], [1.384, 6.62, 23.829], [10.155, 6.589, 20.282], [3.55, 4.971, 19.766], [1.382, 3.117, 23.826], [9.546, 1.005, 16.088], [-0.018, 5.153, 18.136], [3.475, 1.329, 19.703], [-0.281, 2.709, 16.625], [5.472, 3.106, 16.316], [5.075, 6.34, 20.08], [4.56, 4.943, 14.725], [3.788, 4.87, 21.816], [-0.012, 8.163, 18.257], [9.038, 4.875, 21.815], [2.534, 8.368, 23.401], [5.109, 10.447, 20.159], [-0.194, 10.084, 20.191], [9.042, 8.367, 21.816], [5.316, 8.454, 17.964], [2.531, 1.368, 23.398], [6.309, 1.37, 22.012], [9.137, 8.332, 19.769], [-0.052, 10.118, 22.296], [5.199, 6.619, 22.3], [1.14, 3.265, 17.874], [6.142, 10.33, 18.446], [9.035, 1.374, 21.813], [1.063, 4.87, 22.011], [9.075, 10.122, 23.764], [9.073, 3.122, 23.766], [7.768, 9.836, 19.568], [9.076, 6.619, 23.771], [8.12, 1.685, 14.87], [5.605, 4.117, 11.67], [1.199, 10.015, 18.475], [9.078, 5.005, 19.592], [6.313, 4.871, 22.01], [7.338, 1.698, 18.68], [9.859, 3.055, 19.824], [7.156, 10.354, 16.52], [3.785, 1.369, 21.816], [6.636, 6.619, 23.829], [3.826, 10.12, 23.773], [1.882, 1.364, 18.072], [2.344, 10.136, 14.658], [7.78, 1.37, 23.397], [3.909, 9.941, 15.862], [3.826, 6.617, 23.769], [7.785, 8.369, 23.4], [1.068, 8.369, 22.01], [2.531, 4.867, 23.4], [6.632, 3.121, 23.827], [6.316, 8.368, 22.012], [5.195, 3.121, 22.299], [6.634, 10.118, 23.826], [5.945, 3.048, 18.303], [2.426, 10.196, 19.925], [5.196, 10.118, 22.3], [7.267, 4.552, 18.748], [4.648, 4.872, 17.939], [-0.054, 3.12, 22.296], [4.06, 6.994, 16.002], [7.783, 4.87, 23.399], [1.06, 1.369, 22.009], [8.955, 1.143, 19.678], [-0.052, 6.62, 22.3], [4.944, 3.199, 20.079], [6.166, 6.442, 18.361], [3.79, 8.375, 21.818], [3.822, 3.119, 23.768], [4.13, 4.258, 16.273], [0.971, 6.727, 17.832], [2.283, 6.148, 18.826], [7.106, 10.664, 14.764], [4.758, 1.328, 18.113], [8.252, 3.032, 11.745], [9.997, 3.299, 9.846], [0.886, 6.637, 16.116], [2.327, 8.544, 17.571], [2.495, 3.834, 16.56], [6.578, 6.312, 16.424], [6.422, 3.162, 13.963], [5.54, 6.457, 15.034], [6.856, 5.716, 13.742], [1.561, 5.669, 13.893], [2.394, 3.305, 19.583], [7.008, 3.754, 10.685], [3.909, 8.492, 16.839], [4.02, 8.794, 11.278], [5.856, 0.604, 13.715], [10.044, 7.463, 13.981], [7.909, 6.912, 19.139]]}, "run_times": ["melt and quench of 2 cells with the learned potential PET-MAD, 64 runs (166 atoms): 2,012 to 7,295 s each on 4 vCPUs (AMD EPYC, Intel Xeon).", "r²SCAN relaxation, 128 runs (166 atoms): 103 to 1,021 s each on 16 vCPUs (AMD EPYC, Intel Xeon).", "HSE06 single point, 4 runs (166 atoms): 735 to 802 s each on 16 vCPUs (AMD EPYC, Intel Xeon)."]}